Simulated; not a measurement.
{"formula": "RbNdTe2", "space_group": "R-3m", "property": "electronic permittivity and Born charges", "method": {"name": "HSE06 perturbation theory, with the ions held, on the structure from r²SCAN+rVV10", "program": "our DFT code", "known_error": "In our tests of HSE06 on 19 crystals without moments, the electronic permittivity was typically 2% from the measured one, and at worst 35% too low, but no tested crystal had 4f in the core."}, "notes": ["The indices and the reflectance, at normal incidence, hold well below the gap and above the vibrations, and the polarisability is by Clausius and Mossotti's relation. A single permittivity is a mean over directions, and the single index and the reflectance follow from the mean electronic permittivity. The principal indices are listed lowest first, and the birefringence is their spread.", "Tensors have x along a and y in the plane of a and b, and a Born tensor is that of the atom at its site's listed position, with a row for each direction of the field.", "The structure's stability wasn't tested in HSE06.", "The values leave out spin–orbit coupling.", "The remaining notes are on the crystal's structure and ground state.", "Nd is calculated as trivalent, with its 4f electrons held in the core, so their moment and levels are left out. Its PAW file is pslibrary's, regenerated with an added f projector that was set by agreement with VASP.", "The gap in r²SCAN+rVV10 is typically 20 to 30% too narrow, by our tests.", "With spin–orbit coupling a gap in r²SCAN+rVV10 is usually too narrow, so it needn't be nearer the real one than the gap without.", "The ground state's values with spin–orbit coupling are our DFT code's without it, plus the changes that VASP finds in r²SCAN, since our DFT code can't add it with our PAW files that hold 4f electrons in the core."], "caution": "The crystal's structure or ground state is in some doubt; see the notes after the results.", "values": {"electronic_permittivity": 5.74, "refractive_index": 2.39, "principal_refractive_indices": [2.15, 2.508, 2.508], "birefringence": 0.358, "reflectance_below_the_gap": 0.169, "electronic_polarisability_Å3_per_formula_unit": 22.7, "electronic_permittivity_tensor": [[6.29, 0, 0], [0, 6.29, 0], [0, 0, 4.62]], "born_charges_e": [{"site": "Rb", "mean": 1.3, "tensor": [[1.01, 0, 0], [0, 1.01, 0], [0, 0, 1.88]]}, {"site": "Nd", "mean": 3.6, "tensor": [[4.53, 0, 0], [0, 4.53, 0], [0, 0, 1.76]]}, {"site": "Te", "mean": -2.45, "tensor": [[-2.77, 0, 0], [0, -2.77, 0], [0, 0, -1.82]]}]}, "structure": {"cell": {"a": 4.608, "c": 25.35}, "sites": [["Rb", "3a", 0, 0, 0], ["Nd", "3b", 0, 0, 0.5], ["Te", "6c", 0, 0, 0.2361]], "relaxed_in": "r²SCAN+rVV10", "starting_structure": "a measured one from the Crystallography Open Database"}, "ground_state": {"method": "r²SCAN+rVV10", "program": "our DFT code", "energy_above_hull_meV_per_atom": 0, "magnetic_order_without_4f_moments": "none"}, "notes_on_the_results": {"notes": ["The field's first k-mesh was too coarse, so HSE06's response is from a finer one.", "The remaining notes are on the crystal's structure and ground state.", "The ground state's band edges weren't searched for again with spin–orbit coupling, so its gap with that may be too wide."]}, "run_times": {"this_property": ["Our DFT code, HSE06 single point (4 atoms, 32 k-points): 16 s on 16 vCPUs (AMD EPYC).", "Our DFT code, HSE06 DFPT permittivity and Born charges with their ground state (4 atoms, 32 k-points): 4.0 min on 16 vCPUs (AMD EPYC).", "Our DFT code, HSE06 DFPT permittivity and Born charges with their ground state (4 atoms, 108 k-points, 256-point k-mesh for the field's response in a reduced basis, 400-point k-mesh for the sum of the electric susceptibility, 3×3×3 k-mesh for the exact exchange in that response): 11 min on 32 vCPUs (Intel Xeon).", "Our DFT code, r²SCAN DFPT permittivity and Born charges with their ground state, 2 runs (4 atoms): 53 s (32 k-points) and 4.4 min (108 k-points, 864-point k-mesh for the field's response in a reduced basis, 1,176-point k-mesh for the sum of the electric susceptibility) on 4 vCPUs.", "Together these used 7.1 vCPU-hours."]}}